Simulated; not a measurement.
{"formula": "TaPd3", "space_group": "I4/mmm", "property": "a structure, formation energy and energy above competing phases from up to four learned potentials", "method": {"name": "a look by learned potentials, starting from the crystal as relaxed in r²SCAN", "program": "UPET 0.3.1; MACE 0.3.16; ASE 3.30", "run_in": "the learned potential PET-MAD", "as_run": ["Learned potentials relaxed the crystal again, with its symmetry kept, so the structure and all values here come from their relaxations and not from DFT's. They give no moments and no gap. This is PET-MAD's structure."], "in_general": "Up to four learned potentials, and not DFT, relax the crystal, its elements and its likeliest competing phases: PET-MAD 1.6 and PET-OMATPES, which learned r²SCAN, and PET-OMat and MACE-MPA-0, which learned PBE. The first that suits it gives the values. None has dispersion or tells magnetic orders apart. For nine in ten dense, nonmagnetic crystals, volume was within 1% of r²SCAN's, and energy above competing phases within 25 meV per atom. ASE relaxes each structure, and our own scripts compare their energies. A gas is taken as a solid, with a fixed correction to r²SCAN's gas in the potentials that learned that functional."}, "notes": ["potential | learned from | space group | volume (Å³ per atom) | formation energy (eV per atom) | height above the lowest mixture (meV per atom) | height above the formula's lowest other listed structure (meV per atom)", "Fixed settings of the potentials' relaxations of a crystal and its competing phases, unless a run says otherwise: BFGS moves the atoms and the cell together, in steps of up to 0.15 Å, until the forces are under 0.003 eV/Å or ten energies in a row lie within 0.04 meV per atom. It stops after 300 steps, or fewer in a cell of over 20 atoms, and has then settled only if its energy moved by under 2 meV per atom in the last fifth of those steps."], "values": {"volume_in_a_learned_potential_at_its_own_relaxed_structure_in_Å³_per_atom": 15.17, "formation_energy_in_a_learned_potential_at_its_own_relaxed_structures_in_eV_per_atom": -0.474, "energy_above_competing_phases_in_a_learned_potential_at_its_own_relaxed_structures_in_meV_per_atom": 9}, "structure": {"cell": {"a": 3.894, "c": 8.007}, "sites": [["Ta", "2a", 0, 0, 0], ["Pd", "2b", 0, 0, 0.5], ["Pd", "4d", 0, 0.5, 0.25]], "relaxed_in": "r²SCAN", "starting_structure": "a measured one from the Crystallography Open Database"}, "notes_on_the_results": {"notes": ["Learned potentials relaxed the crystal again, with its symmetry kept, so the structure and all values here come from their relaxations and not from DFT's. They give no moments and no gap. This is PET-MAD's structure.", "Relaxed TaPd₃: space group I4/mmm, 4 atoms in the primitive cell, 15.17 Å³ per atom, 13.69 g/cm³", "{\"group\": \"I4/mmm\", \"cell\": {\"a\": 3.896, \"c\": 7.998}, \"sites\": [[\"Ta\", \"2a\", 0, 0, 0], [\"Pd\", \"2b\", 0, 0, 0.5], [\"Pd\", \"4d\", 0, 0.5, 0.25]]}", "Neighbours: Ta has 12 Pd (4 at 2.75 and 8 at 2.79 Å) [cuboctahedron]. Pd1 has 4 Ta at 2.75 Å and 8 Pd at 2.79 Å [cuboctahedron]. Pd2 has 8 Pd (4 at 2.75 and 4 at 2.79 Å) and 4 Ta at 2.79 Å [cuboctahedron]. The shortest Ta–Ta distance is 3.90 Å.", "PET-MAD | r²SCAN | I4/mmm | 15.17 | −0.474 | −32 | 9", "PET-OMATPES | r²SCAN | I4/mmm | 15.24 | −0.481 | −42 | 3", "PET-OMat | PBE | I4/mmm | 15.58 | −0.482 | −39 | 12", "MACE-MPA-0 | PBE | I4/mmm | 15.54 | −0.489 | −47 | −4", "Each potential's energies are on its own scale. It relaxed the elements too, and the listed phases that were likeliest to compete: 4 compounds of other formulas and 3 other structures of this formula. In PET-MAD the energy above these competing phases is 9 meV per atom, which is the height above the lowest other listed structure.", "In PET-MAD, PET-OMATPES and PET-OMat, the lowest mixture is 50% TaPd₂ (from the Materials Project, space group Immm) and 50% TaPd₅ (from Alexandria, space group Cmmm), by atoms. In MACE-MPA-0, it is 50% TaPd₂ (from the Materials Project, space group I4/mmm, relaxed from Immm) and 50% TaPd₅ (from Alexandria, space group Cmmm), by atoms. In PET-MAD and PET-OMat, the formula's lowest other listed structure is TaPd₃ (structure by analogy, space group P2_1/m). In PET-OMATPES and MACE-MPA-0, it is TaPd₃ (structure by analogy, space group Pmmn).", "Relaxing the crystal took 3 steps in PET-MAD, 4 steps in PET-OMATPES (from PET-MAD's result), 8 steps in PET-OMat and 7 steps in MACE-MPA-0."]}, "run_times": {"this_calculation": ["The learned potentials MACE-MPA-0, PET-MAD, PET-OMat and PET-OMATPES, relaxation in each, 12 runs: from 11 s (1 atom) to 36 s (24 atoms) on 4 vCPUs (AMD EPYC), summing to 5.6 min."]}}